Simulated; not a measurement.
{"property": "binding energies and charge levels of a defect pair", "host": "rutile SnO₂", "formula": "SnO2", "space_group": "P4_2/mnm", "defect": "Al on a site of Sn next to Sb on a site of Sn", "symbol": "Al_Sn–Sb_Sn", "method": "The defects' values and the gaps are calculated by DFT, and not measured. The main ones are the hybrid HSE06's, with PBE0's and r²SCAN's beside them where those were obtained. The program is the DFT code, a plane-wave PAW code, at 420 eV, with one mean-value k-point in each supercell. In every functional the cell is held at r²SCAN's lattice, and the host's sites and the distances between them are r²SCAN's. At each charge r²SCAN relaxed many starts in the small cell (sites, bonds made or broken, spins and random moves), and the best of those in the main cell. HSE06 then relaxed the best few at the charges that might be stable, with further starts where a carrier might settle on one atom. PBE0, whose gap is wider, relaxed HSE06's lowest states again. Charged cells have Kumagai and Oba's correction (Phys. Rev. B 89, 195205), by our own code, with the static permittivity. Band edges are the perfect crystal's in the same functional, a hybrid's from a coarse mesh plus r²SCAN's change to a fine one, and they aren't shifted to the measured gap. As a check of the size, r²SCAN's lowest structures were relaxed again in the large cell. There is no spin–orbit coupling, dispersion term or vibrational energy. Each run's spin is collinear and fixed. Open shells with no net spin were tried only on dangling bonds in a covalent crystal, or where some moments had turned over by themselves. Holes on separate anions were mostly tried only with parallel spins, so their net spin is undecided.", "known_error": "Against 60 measured levels of pairs, most of them in Si and none a deep one in an oxide, this method's HSE06 missed by 0.09 eV on average and by at most 0.42, so close levels or spins may be in the wrong order, and 14 of the 60 came out metastable or at or beyond a band's edge. Against 18 measured binding energies HSE06 missed by 0.21 eV on average and by at most 0.74, nearly always binding too strongly. Other functionals' values weren't checked against measurements. Levels in wide-gap oxides and nitrides are probably less sure, since they move with the share of exact exchange. The large cell moved about 95% of r²SCAN's levels and bindings by 0.09 eV or less, though it tends to move a layered host's further. Searching 61 defects again, with three times the random moves, found a lower state in HSE06 for 5 of them, by 0.2 to 0.5 eV, and at 7 of 183 stable charges.", "definitions": "The two parts are nearest neighbours of their kinds of site, and an interstitial lies beside its partner or on an atom beside it. A binding energy is the separate parts' energy less the pair's, so it's positive where they attract. At a fixed charge the parts share it in the cheapest way that their counted states allow, which may leave a hole (h⁺) or an electron (e⁻) to the crystal. At a given Fermi level each has its own stable charge, and electrons come and go at that level. A neutral defect is the lowest of its neutral state and its charged ones with their carriers given to the crystal, at the band's edge or self-trapped. Each charge has the lowest sites, shape and spin that were found for it, so a level may join states on unlike sites. Levels are thermodynamic. Stable charges, structures and unlabelled values are HSE06's. A level at or just beyond an edge is of a localised state, and may lie inside the real gap, above all where HSE06's is too narrow. Another functional's values are for the same charges, from its own valence band, and may lie outside its own gap. They're left out where no such state was obtained in it, or its lowest isn't counted. A state isn't counted if a carrier has over 30% of its weight spread on the far half of the atoms, so shallow, hydrogen-like levels are missing, and such a donor or acceptor shows as charged across the gap. Nor is one in which the host breaks down at an extreme charge, by joining its anions with more holes than the parts bring or by further atoms leaving their sites, though most that have a milder charge's shape do count, as do most pairs with v_O at +2. Such states weren't searched in full. A state's energy is its cell's less the perfect cell's, with its electrons exchanged at the valence band's top and no reservoir for its atoms. Its nearest atoms are in Å from its middle. An atom's moment is the spin in its share of the cell, which can be a neighbour's dangling bond's. A small v is a vacancy.", "notes_with_values_in_HSE06_unless_they_name_another_method": [], "band_gap_eV": {"HSE06": 2.84, "PBE0": 3.55, "r2SCAN": 1.77}, "binding_energies": {"at_fixed_charge": [{"reaction": "Al_Sn(0) + Sb_Sn(+1) → Al_Sn–Sb_Sn(+1)", "binding_eV": {"HSE06": 0.12, "PBE0": 0.12, "r2SCAN": 0.1, "r2SCAN_in_the_large_cell": 0.14}}, {"reaction": "Al_Sn(-1) + Sb_Sn(+1) → Al_Sn–Sb_Sn(0)", "binding_eV": {"HSE06": 0.42, "PBE0": 0.43, "r2SCAN": 0.42, "r2SCAN_in_the_large_cell": 0.43}}], "by_fermi_level_in_HSE06": [{"fermi_level": "the valence band's top", "reaction": "Al_Sn(+1) + Sb_Sn(+1) + e⁻ → Al_Sn–Sb_Sn(+1)", "binding_eV": {"HSE06": -0.16}}, {"fermi_level": "mid-gap", "reaction": "Al_Sn(-1) + Sb_Sn(+1) → Al_Sn–Sb_Sn(0)", "binding_eV": {"HSE06": 0.42}}, {"fermi_level": "the conduction band's bottom", "reaction": "Al_Sn(-1) + Sb_Sn(+1) → Al_Sn–Sb_Sn(0)", "binding_eV": {"HSE06": 0.42}}], "between_neutral_defects_in_HSE06": {"binding_eV": {"HSE06": 2.51}, "with_their_carriers_in_the_crystal": ["Sb_Sn(+1)"]}, "further_apart_in_r2SCAN": {"charge": 0, "about": "Some pairings beyond nearest neighbours, on the nearest pair's kinds of site, each relaxed once at its spin, with no search. A negative energy means that it's bound more strongly.", "pairings": [{"sites_apart_Å": 4.76, "energy_above_the_nearest_pair_eV": {"r2SCAN": 0.13}}, {"sites_apart_Å": 4.76, "energy_above_the_nearest_pair_eV": {"r2SCAN": 0.14}}]}}, "stable_charges_in_HSE06": [1, 0], "charge_transition_levels": [{"transition": "(+1/0)", "above_valence_band_eV": {"HSE06": 0.45, "PBE0": 0.83, "r2SCAN": -0.12, "r2SCAN_in_the_large_cell": -0.1}, "below_conduction_band_in_HSE06_eV": 2.4}], "parts_alone": {"Al_Sn": {"stable_charges_in_HSE06": [1, 0, -1], "charge_transition_levels": [{"transition": "(+1/0)", "above_valence_band_eV": {"HSE06": 0.28, "PBE0": 0.67, "r2SCAN": -0.17, "r2SCAN_in_the_large_cell": -0.14}, "below_conduction_band_in_HSE06_eV": 2.57}, {"transition": "(0/-1)", "above_valence_band_eV": {"HSE06": 0.75, "PBE0": 1.14, "r2SCAN": 0.2, "r2SCAN_in_the_large_cell": 0.2}, "below_conduction_band_in_HSE06_eV": 2.09}]}, "Sb_Sn": {"stable_charges_in_HSE06": [1], "charge_transition_levels": []}}, "states": [{"method": "HSE06", "charge": 2, "stable_for_fermi_levels_eV": null, "net_spin_μB": 2, "structure": "One Al lies on a 6-fold site of Sn, with 6 O at 1.83 to 2.08 Å. One Sb lies on a 6-fold site of Sn, with 6 O at 1.99 to 2.01 Å. Those two atoms are 3.57 Å apart. Its largest moments, in μB, are 0.91 on O and 0.91 on O.", "energy_eV": {"HSE06": 5027.684}, "of_which_Kumagai_Oba_correction_eV": 0.287}, {"method": "HSE06", "charge": 1, "stable_for_fermi_levels_eV": [0.0, 0.45], "net_spin_μB": 1, "structure": "One Al lies on a 6-fold site of Sn, with 6 O at 1.85 to 2.12 Å. One Sb lies on a 6-fold site of Sn, with 6 O at 1.99 to 2.02 Å. Those two atoms are 3.69 Å apart. Its largest moments, in μB, are 0.89 on O.", "energy_eV": {"HSE06": 5027.687}, "of_which_Kumagai_Oba_correction_eV": -0.012, "nearest_atoms": ["Al 1.24 1.11 0.80", "Sb -1.24 -1.11 -0.80", "O 2.53 -0.22 0.78", "O 1.98 2.12 2.26", "O 1.96 2.10 -0.69", "O 0.21 0.34 2.26", "O 0.17 0.29 -0.72", "O -0.38 -2.07 0.72", "O -2.20 -0.24 0.72", "O -0.36 -2.03 -2.35", "O -2.16 -0.21 -2.34", "O -2.67 -2.54 -0.82", "O -0.27 2.59 0.78"], "next_state_found": {"method": "HSE06", "higher_by_eV": {"HSE06": 0.03}, "net_spin_μB": 1, "structure": "One Al lies on a 6-fold site of Sn, with 6 O at 1.91 to 2.04 Å. One Sb lies on a 6-fold site of Sn, with 6 O at 1.98 to 2.02 Å. Those two atoms are 3.08 Å apart. Its largest moments, in μB, are 0.88 on O."}}, {"method": "HSE06", "charge": 0, "stable_for_fermi_levels_eV": [0.45, 2.84], "net_spin_μB": 0, "structure": "One Al lies on a 6-fold site of Sn, with 6 O at 1.94 to 2.03 Å. One Sb lies on a 6-fold site of Sn, with 6 O at 1.98 to 2.03 Å. Those two atoms are 3.16 Å apart.", "energy_eV": {"HSE06": 5028.132}, "of_which_Kumagai_Oba_correction_eV": 0, "nearest_atoms": ["Al 0.00 0.00 -1.58", "Sb 0.00 0.00 1.58", "O -0.89 0.89 -3.05", "O 0.89 -0.89 -3.05", "O -1.39 -1.39 -1.54", "O 1.39 1.39 -1.54", "O 0.88 -0.88 0.03", "O -0.88 0.88 0.03", "O 1.41 1.41 1.65", "O -1.41 -1.41 1.65", "O -0.89 0.90 3.16", "O 0.89 -0.90 3.16"], "next_state_found": {"method": "HSE06", "higher_by_eV": {"HSE06": 0.04}, "net_spin_μB": 0, "structure": "One Al lies on a 6-fold site of Sn, with 6 O at 1.94 to 2.06 Å. One Sb lies on a 6-fold site of Sn, with 6 O at 1.97 to 2.03 Å. Those two atoms are 3.70 Å apart."}}], "search": {"charges_tried": [-2, -1, 0, 1, 2], "r2SCAN_relaxations_in_the_small_cell": 253, "r2SCAN_relaxations_in_the_main_cell": 15, "HSE06_relaxations": 12}, "host_crystal": {"lattice": "relaxed in r²SCAN", "primitive_cell_Å": ["0.0000 0.0000 3.2003", "4.7600 0.0000 0.0000", "0.0000 4.7600 0.0000"], "atoms_Å": ["Sn 0.0000 0.0000 0.0000", "Sn 2.3800 2.3800 1.6002", "O 1.4560 1.4560 0.0000", "O 3.3040 3.3040 0.0000", "O 0.9240 3.8361 1.6002", "O 3.8361 0.9240 1.6002"], "static_permittivity_in_r2SCAN_xx_yy_zz": [11.9, 11.9, 9.6], "supercells": {"small": {"atoms": 72, "nearest_image_Å": 9.6}, "main": {"atoms": 120, "nearest_image_Å": 12.4, "matrix": [[-2, 2, -1], [2, -1, -2], [-2, -2, 1]], "k_point": [0.188, -0.23, 0.25]}, "large": {"atoms": 288, "nearest_image_Å": 16.5}}}, "run_times": ["search of many r²SCAN relaxations, four at a time, in the small cell, 8 runs (72 atoms): 563 to 1,164 s each on 16 vCPUs (AMD EPYC).", "r²SCAN relaxation, in the main cell, 18 runs: 38 to 184 s each on 8 vCPUs (AMD EPYC, Intel Xeon).", "HSE06 band edges, in the primitive cell (6 atoms): 9 s on 32 vCPUs (AMD EPYC).", "r²SCAN band edges, in the primitive cell, 2 runs (6 atoms): 8 s each on 32 vCPUs (AMD EPYC).", "HSE06 relaxation, in the main cell, 13 runs: 6 to 17 s each on one H100.", "r²SCAN relaxation, in the large cell, 4 runs: 4 to 8 s each on one H100.", "PBE0 relaxation, in the main cell, 4 runs: 5 to 8 s each on one H100.", "PBE0 band edges, in the primitive cell (6 atoms): 8 s on 32 vCPUs (AMD EPYC)."]}